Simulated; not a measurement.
{"formula": "Sc4Ru3Al", "space_group": "P4/mmm", "property": "Mössbauer parameters", "of": {"nucleus": "99Ru"}, "method": {"name": "r²SCAN", "program": "dft", "known_error": "In our tests its isomer shifts missed 11 measured ones by 0.06 mm/s on average, of a range of 1.9."}, "notes": ["The parameters are for atoms at rest. Velocities are for the γ ray of 89.4 keV. The coupling is eQVzz, for the excited level's tabulated quadrupole moment Q of +231 mb (Stone, IAEA, INDC(NDS)-0833, 2021). A site's number counts its element's sites in the structure's order.", "The isomer shift is against Ru metal, from the density at the nucleus by a straight line that is fitted to the measured shifts of 11 sites. Four of those are complex ions, which we calculated in salts of our own choice. We haven't compared this nucleus's calculated couplings with measured ones."], "structure": {"cell": {"a": 4.553, "c": 6.565}, "sites": [["Sc", "4i", 0, 0.5, 0.2363], ["Ru", "1a", 0, 0, 0], ["Ru", "1b", 0, 0, 0.5], ["Ru", "1c", 0.5, 0.5, 0], ["Al", "1d", 0.5, 0.5, 0.5]], "relaxed_in": "r²SCAN", "starting_structure": "a calculated one from the Alexandria database"}, "values": {"sites": {"Ru1": {"isomer_shift_mm_per_s": -0.13, "quadrupole_coupling_mm_per_s": -0.1, "Vzz_1e21_V_per_m2": -1.34, "asymmetry": 0, "Vzz_axis": "along c"}, "Ru2": {"isomer_shift_mm_per_s": -0.09, "quadrupole_coupling_mm_per_s": -0.42, "Vzz_1e21_V_per_m2": -5.48, "asymmetry": 0, "Vzz_axis": "along c"}, "Ru3": {"isomer_shift_mm_per_s": -0.01, "quadrupole_coupling_mm_per_s": 0.36, "Vzz_1e21_V_per_m2": 4.6, "asymmetry": 0, "Vzz_axis": "along c"}}, "mean_isomer_shift_mm_per_s": -0.08}, "ground_state": {"method": "r²SCAN", "program": "dft", "energy_above_hull_meV_per_atom": 25, "magnetic_order": "none"}, "notes_on_the_results": {"notes": ["At Ru1, a coarser mesh of k-points changes the quadrupole coupling by 0.01 mm/s.", "By Löwdin's projections, Ru1's d orbitals hold 7.59 electrons, and dxy + dx²−y² − (dxz + dyz)/2 − dz² is −0.02, with z along the axis of Vzz; Ru2's d orbitals hold 7.56 electrons, and dxy + dx²−y² − (dxz + dyz)/2 − dz² is −0.05, with z along the axis of Vzz; Ru3's d orbitals hold 7.57 electrons, and dxy + dx²−y² − (dxz + dyz)/2 − dz² is +0.07, with z along the axis of Vzz. These counts move charge from anions to cations, so they compare only between sites with like neighbours, and to about 0.03 electron. A positive imbalance makes Vzz more positive, but uneven p orbitals, which aren't counted, often outweigh it.", "The remaining notes are on the crystal's structure and ground state.", "Another structure of this formula, one built by analogy with a form of Sc₄Ru₃Sn, in space group R-3m, lies 22 meV per atom below the crystal."]}, "run_times": {"this_property": ["r²SCAN single point with electric field gradients (8 atoms, 2,916 k-points): 19 s on 16 vCPUs (Intel Xeon).", "r²SCAN single point with electric field gradients (8 atoms, 1,372 k-points): 31 s on 4 vCPUs (Intel Xeon).", "r²SCAN single point (8 atoms, 640 k-points): 34 s on 4 vCPUs (Intel Xeon).", "Together these used 9.4 vCPU-minutes."]}}